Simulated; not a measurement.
{"formula": "Nb3SeBr6Cl", "space_group": "P3m1", "property": "spin–orbit splittings at the band edges", "method": {"name": "r²SCAN with spin–orbit coupling", "program": "dft", "known_error": "In our tests on 11 semiconductors with no atom heavier than tellurium, r²SCAN's split-off energies were typically 5% under the measured ones (in Carrier and Wei, arXiv:cond-mat/0403409), while its gaps are usually too narrow, and its spin splittings have had only one test against measurement (Sakano et al., arXiv:1205.3005)."}, "notes": ["The bands, and so the gap, were made self-consistent with spin–orbit coupling, with no atom moved.", "Coordinates of k are in the reciprocal axes of the conventional cell."], "caution": "Some of these results are doubtful; see the notes after them.", "values": {"r²SCAN_gap_without_the_coupling_eV": 0.92, "r²SCAN_gap_with_the_coupling_eV": 0.92, "valence_top_at": "near k = (0.46, 0, 0)", "conduction_bottom_at": "near k = (0.46, 0, 0)", "valence_spin_splitting_meV": 2, "valence_spin_splitting_coefficient_α_eV_Å": "under 0.05", "conduction_spin_splitting_meV": 5, "conduction_spin_splitting_coefficient_α_eV_Å": 0.05}, "structure": {"cell": {"a": 7.079, "c": 6.443}, "sites": [["Nb", "3d", 0.1369, 0.8631, 0], ["Se", "1a", 0, 0, 0.29], ["Br", "3d", 0.5018, 0.4982, 0.2259], ["Br", "3d", 0.83, 0.17, 0.7372], ["Cl", "1b", "1/3", "2/3", 0.8051]], "relaxed_in": "r²SCAN+rVV10", "starting_structure": "a calculated one, made by putting other elements into a structure from the Materials Project or the Crystallography Open Database and relaxing it with the learned potential PET-OMat"}, "ground_state": {"method": "r²SCAN+rVV10", "program": "dft", "energy_above_hull_meV_per_atom": 9, "magnetic_order": "none"}, "notes_on_the_results": {"notes": ["r²SCAN's gap with the coupling, 0.92 eV, is well under HSE06's with spin–orbit coupling, 1.56, which can make the spin splittings many times too large.", "Without the coupling, neither edge is a threefold level that lies clear of the other bands, so no split-off energy is given.", "Spins at the valence edge: the band's two branches lie 2.3 meV apart. The edge lies 0.043 Å⁻¹ from M, where time reversal makes them meet, and under 1 meV higher than the band there. Near M they have no splitting that is linear in k, or one with a coefficient under 0.05 eV Å. The fit gives about 0.029, which is too small to be resolved here.", "Spins at the conduction edge: the band's two branches lie 4.6 meV apart. The edge lies 0.043 Å⁻¹ from M, where time reversal makes them meet, and 1.1 meV lower than the band there. Near M they part by 2αk, with a linear coefficient α of 0.05 eV Å roughly along [2 1 0] and next to nothing across it. The spins keep mostly to one axis, along [0 1 0]. Their component along it makes up 97% of their squared length, with each direction of k weighted by its splitting squared. The points that are equivalent to it, or nearly, have other axes, and over them all the share is 49%. Rashba's pattern makes up 52% of the spins' squared length, with the same weights.", "The remaining notes are on the crystal's structure and ground state.", "At its size, the gap in r²SCAN+rVV10 is typically 20 to 40% too narrow, by our tests, and can be under half the real one."]}, "run_times": {"this_property": ["r²SCAN single point, 2 runs (11 atoms): 8 s (48 k-points) and 11 s (162 k-points) on 4 vCPUs.", "r²SCAN single point with band energies (11 atoms, 5×5×5 k-mesh, bands at 75 k-points): 10 s on 16 vCPUs (AMD EPYC).", "r²SCAN single point with band energies (11 atoms, 5×5×5 k-mesh, bands at 29 k-points): 16 s on 4 vCPUs (AMD EPYC).", "r²SCAN+SOC single point with band energies (11 atoms, 80 k-points, with a search for the band edges over many further k-points): 26 s on 16 vCPUs (AMD EPYC).", "Together these used 12 vCPU-minutes."]}}